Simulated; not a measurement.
{"formula": "BaAuSb3", "space_group": "P2_1/m", "property": "relaxed structure and formation energy", "method": {"name": "r²SCAN+rVV10", "program": "dft"}, "notes": ["The values with spin–orbit coupling rest on a further run, with no atom moved. All the others leave it out.", "The hull is built from a list of measured and predicted phases of these elements, in the same method. Most of those were relaxed by a learned potential and then loosely by DFT, which in a few left the potential's cell as it was.", "In our tests the cohesive energies of 22 transition metals missed by 0.4 eV per atom on average, and a compound carries its elements' errors in proportion.", "The states at the Fermi level are averaged over about 0.1 eV.", "A label such as Sb1 counts that element's sites, in the structure's order.", "The formation energy is relative to bcc Ba, fcc Au and rhombohedral Sb.", "Our list of phases has no other structure of this formula, so none was compared."], "values": {"formation_energy_eV_per_atom": -0.549, "energy_above_hull_meV_per_atom": 88, "cohesive_energy_eV_per_atom": 3.43, "band_gap_eV": 0.0, "states_at_fermi_level_per_eV_per_atom": 0.36, "unenhanced_sommerfeld_coefficient_mJ_per_K2_per_mol_of_atoms": 0.84, "density_g_per_cm3": 7.94, "volume_Å3_per_atom": 29.25, "magnetic_order": "none", "formation_energy_with_spin_orbit_eV_per_atom": -0.552, "band_gap_with_spin_orbit_eV": 0.0, "states_at_fermi_level_with_spin_orbit_per_eV_per_atom": 0.36, "dimensions_of_bonding": 3, "is_polar": false, "nearest_neighbours_Å": {"Au–Sb": 2.75, "Ba–Sb": 3.56}, "neighbours": {"Ba": "12 Sb at 3.56 to 3.89 Å and 4 Au (1 at 3.57, 1 at 3.76 and 2 at 3.88 Å)", "Au": "5 Sb (1 at 2.75, 2 at 2.78 and 2 at 2.92 Å) and 4 Ba (1 at 3.57, 1 at 3.76 and 2 at 3.88 Å)", "Sb1": "1 Au at 2.75 Å, 4 Sb (2 at 2.99 and 2 at 3.20 Å) and 4 Ba (1 at 3.56, 2 at 3.87 and 1 at 3.89 Å)", "Sb2": "2 Au at 2.78 and 2.92 Å, 3 Sb (1 at 2.99, 1 at 3.20 and 1 at 3.49 Å) and 4 Ba at 3.59 to 3.81 Å [2 more Sb at 3.67 to 3.75 Å]"}, "lowest_mixture_of_other_formulas": [{"formula": "BaAuSb", "space_group": "P6_3/mmc", "share_of_atoms": 0.6, "formation_energy_eV_per_atom": -1.061, "structure_is_from": "the Materials Project"}, {"formula": "Sb", "share_of_atoms": 0.4}], "energy_above_that_mixture_meV_per_atom": 88}, "structure": {"cell": {"a": 6.339, "b": 7.24, "c": 6.51, "beta": 101.78}, "sites": [["Ba", "2e", 0.2063, 0.25, 0.2186], ["Au", "2e", 0.6634, 0.25, 0.9301], ["Sb", "2e", 0.9156, 0.25, 0.6322], ["Sb", "4f", 0.3046, 0.0091, 0.7499]], "relaxed_in": "r²SCAN+rVV10", "before_relaxation": {"source": "a calculated one from the Alexandria database", "space_group": "P2_1/m", "cell": {"a": 6.51, "b": 7.202, "c": 6.658, "beta": 102.29}, "sites": [["Ba", "2e", 0.2068, 0.25, 0.2214], ["Au", "2e", 0.6696, 0.25, 0.9204], ["Sb", "2e", 0.9118, 0.25, 0.6245], ["Sb", "4f", 0.3033, 0.0093, 0.7577]]}}, "notes_on_the_results": {"notes": ["DFT reaches this structure both by itself and after a learned potential has taken the relaxation's first steps. No distortion of lower symmetry was looked for, except any that an order of spins or orbitals brings, so the crystal may be unstable against one.", "No moments survive from a start with parallel spins."], "on_the_method": {"known_error": "On compounds with a large volume per atom in our tests, it missed measured formation enthalpies by 0.06 eV per atom and volumes by 1.7% on average. Its competing phases and elements may have used any of our builds. Put on one zero, their energies agreed within 0.13 meV per atom in nine of ten, but about one magnetic run in fifty ended in another state."}}, "run_times": {"relaxation_and_ground_state": ["The learned potential PET-MAD, first guess at the structure, which DFT may not use (10 atoms): 16 s on 4 vCPUs (AMD EPYC).", "r²SCAN+rVV10 single point, 3 runs (10 atoms): from 20 s (120 k-points, light settings) to 27 s (36 k-points, spin-polarised) on 4 vCPUs (Intel Xeon), summing to 74 s.", "r²SCAN+rVV10 single point, 2 runs (10 atoms): 8 s (120 k-points, spin-polarised, light settings) and 13 s (300 k-points) on 16 vCPUs (AMD EPYC).", "r²SCAN+rVV10 relaxation, 2 runs (10 atoms): 11 s (48 k-points, 6 steps) and 18 s (126 k-points, 10 steps) on 16 vCPUs (AMD EPYC).", "r²SCAN+rVV10 single point with band energies (10 atoms, 150 k-points, bands at 218 k-points): 15 s on 16 vCPUs (AMD EPYC).", "r²SCAN+rVV10 single point with density of states (10 atoms, 60 k-points, 480-point k-mesh for the density of states): 16 s on 16 vCPUs (AMD EPYC).", "r²SCAN+rVV10+SOC single point with density of states (10 atoms, 60 k-points, 480-point k-mesh for the density of states): 39 s on 16 vCPUs (AMD EPYC).", "Together these used 38 vCPU-minutes."]}}